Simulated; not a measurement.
{"material": "Ti on CdS(000-1)", "family": "semiconductors under one contact", "design": {"semiconductor": "CdS", "face": "(000-1)", "contact": "Ti"}, "name": "Ti on CdS(000-1)", "semiconductor": "CdS", "semiconductor_face": "(000-1)", "contact": "Ti", "contact_structure": "hcp", "contact_space_group": "P6_3/mmc", "spin": "none, so any magnetic order is left out", "terminating_element": null, "segregated_element": null, "method": "Periodic cells of alternating semiconductor and contact, each with two interfaces and its own orientation of the contact, which takes the strain. The learned potential PET-MAD chose each cell's endings and arrangement. Our DFT code then relaxed all but the semiconductor's middle in r²SCAN (PAW, 480 eV). A barrier joins r²SCAN's Fermi level to the bulk's HSE06 band edges through the electrostatic potential in that middle, with spin–orbit coupling in the valence edge. It is the named face's, and the interface energy is the mean of that face's and the opposite one's. The interface energy is against the bulk semiconductor and the strained contact, whose strain energy is the learned potential's, at the chemical potentials given, which are in the middle of any range that is left free, and against the pure element for any added atoms. That with no reservoir has each cell at the potentials that favour it least, of those that the two crystals allow. A relaxation has settled once its forces are under 0.12 eV/Å and the next step promises under 0.03 eV, or once they are under 0.35 eV/Å and two steps have gained under 0.03 eV.", "check_against_measurements": {"summary": "The calculated electron barriers were compared with 84 published values, for cleanly laid metals and a few silicides on 16 semiconductors, and their difference between two semiconductors under one contact was 0.42 eV off (root mean square), or 0.38 eV without two partly finished cases. Diamond, SiC, GaN and ZnO were then set aside, as their barriers had been 0.6 to 1.2 eV off in separate checks of changing the contact, and on the other eleven it was 0.30 eV off, against 0.58 eV for predicting none, with barriers that were 0.16 eV too low on average, and nearly 0.4 eV on ZnS, ZnTe and CdTe. The difference between two contacts on one III–V crystal was worse than predicting none, and so was that between two nitrides or other such compounds on Si or Ge. On Ge, counting a later comparison, six of the seven contacts that were calculated under 0.35 eV measure 0.49 to 0.60. The ordered alloys, InAs, GaSb, AlSb, AlP, BP, BAs, BeTe, CdSe, the polar faces of CdS, compound contacts on any of these but Si and Ge, hole barriers, interface energies and the effect of changing the face are unchecked.", "properties": {"electron barrier": {"bar": "missed, with an error in a change of 0.42 eV, against a bar of 0.40 and 1.50 for predicting no change, once two partly finished cases are counted", "least_change_taken_as_resolved": "0.45 eV"}}, "failed": {"a barrier's change between two contacts on one III–V crystal": "an error in a change of 0.22 eV, against a bar of 0.40 and 0.17 for predicting no change", "a barrier's change between two nitrides or other such compounds on Si or Ge": "an error in a change of 0.36 eV, against a bar of 0.40 and 0.26 for predicting no change"}}, "notes": ["on this polar face the barrier is rough, as the potential's slope in the semiconductor's middle is followed in a straight line to the face", "every interface is clean and at 0 K; the search lets the outer 3 to 4 Å of each crystal mix, which for a reactive metal can take up most or all of the contact, as that may be only 11 Å thick", "the search is short and can miss the lowest arrangement, and the barriers have no image lowering or band bending", "the k-mesh is shifted to leave out the zone's centre, so states at a band's very edge aren't sampled; a negative barrier means that the Fermi level lies in the band, and its size is rough", "VASP supplied the band edges' small steps from the k-mesh to the true extrema, and the spin–orbit shift", "the search could add or remove outer atoms, so the element that meets the contact needn't be the one that usually ends this face"], "caution": "Some of these results are doubtful; see the notes after them.", "electron_barrier_eV": 0.16, "hole_barrier_eV": 2.0, "hse06_band_gap_eV": 2.16, "interface_energy_J_per_m2": -2.77, "interface_energy_with_no_reservoir_J_per_m2": -1.76, "values_are": "means over the cells", "cells_without_a_result": 0, "barrier_standard_error_eV": 0.14, "barrier_standard_error_is": "from the 0.14 eV by which such a contact's cells usually scatter", "chemical_potentials_against_the_elements_eV": {"Cd": -0.81, "S": -0.81, "Ti": 0.0}, "cells": [{"contact_face": "(0001)", "contact_strains_percent": [-7.0, -7.0], "area_angstrom2": 45.2, "formula": "Cd21S28Ti39", "electron_barrier_eV": 0.16, "hole_barrier_eV": 2.0, "interface_energy_J_per_m2": -2.77, "rough_electron_barrier_at_the_opposite_face_eV": -0.57, "depth_of_the_deepest_atom_whose_bonding_differs_from_the_bulks_angstrom": 3.5, "k_mesh": [4, 4, 1], "largest_force_eV_per_angstrom": 0.089, "relaxation_settled": true, "thickest_mixed_layer_angstrom": 3.5, "contact_atoms": 39, "contact_atoms_over_3.6_angstrom_from_the_semiconductors": 16, "structure_from_the_learned_potential": {"lattice_angstrom": [[6.256, 3.612, 0.0], [-6.256, 3.612, 0.0], [-0.703, -1.233, 40.472]], "species": ["Ti", "Ti", "Ti", "Ti", "Ti", "Ti", "Ti", "S", "Ti", "Ti", "Ti", "Ti", "Ti", "S", "S", "S", "S", "Ti", "Cd", "Cd", "Cd", "S", "S", "S", "Cd", "Cd", "Cd", "S", "S", "S", "Cd", "Cd", "Cd", "S", "S", "S", "Cd", "Cd", "Cd", "S", "S", "S", "Cd", "Cd", "Cd", "S", "S", "S", "Cd", "Cd", "Cd", "S", "S", "S", "Cd", "Cd", "Cd", "S", "S", "Ti", "Ti", "Ti", "Ti", "Ti", "S", "S", "S", "Ti", "Ti", "Ti", "Ti", "Ti", "Ti", "Ti", "Ti", "Ti", "Ti", "Ti", "Ti", "Ti", "Ti", "Ti", "Ti", "Ti", "Ti", "Ti", "Ti", "Ti"], "cartesian_positions_angstrom": [[-3.969, 4.951, -15.484], [-0.385, 1.525, -16.315], [3.534, 6.244, -16.336], [-1.374, 5.052, -15.922], [1.303, 3.805, -15.588], [0.7, 6.494, -15.094], [3.996, 3.984, -14.829], [-0.206, 4.456, -13.885], [0.126, 2.03, -13.512], [2.932, 2.423, -12.888], [1.82, 5.0, -12.762], [-2.334, 3.375, -13.568], [5.718, 2.796, -12.439], [-4.625, 3.84, -13.098], [4.237, 4.746, -12.486], [1.32, 3.102, -11.255], [-2.039, 4.704, -11.324], [0.04, 4.796, -10.409], [0.039, 0.364, -9.788], [2.284, 3.53, -8.646], [-2.252, 3.621, -8.698], [0.028, 4.822, -8.074], [-1.958, 1.223, -8.128], [1.921, 1.149, -8.059], [-4.17, 4.816, -5.5], [-2.085, 1.204, -5.5], [0.0, 4.816, -5.5], [-2.085, 3.612, -4.666], [0.0, 0.0, -4.666], [2.085, 3.612, -4.666], [-2.085, 3.612, -2.112], [0.0, 0.0, -2.112], [2.085, 3.612, -2.112], [-4.17, 4.816, -1.277], [-2.085, 1.204, -1.277], [0.0, 4.816, -1.277], [-4.17, 4.816, 1.277], [-2.085, 1.204, 1.277], [0.0, 4.816, 1.277], [-2.085, 3.612, 2.112], [0.0, 0.0, 2.112], [2.085, 3.612, 2.112], [-2.085, 3.612, 4.666], [0.0, 0.0, 4.666], [2.085, 3.612, 4.666], [-4.17, 4.816, 5.5], [-2.085, 1.204, 5.5], [0.0, 4.816, 5.5], [4.21, 4.76, 8.025], [1.985, 1.178, 8.037], [-0.001, 4.9, 8.045], [-2.108, 3.61, 8.741], [2.065, 3.621, 8.819], [-0.002, 7.214, 9.081], [-2.541, 3.128, 11.109], [2.324, 4.132, 11.244], [0.805, 6.812, 11.54], [-1.212, 5.318, 12.375], [0.913, 2.102, 12.456], [-1.012, 3.151, 13.533], [3.156, 2.597, 13.599], [2.654, 5.71, 13.603], [-0.286, 5.606, 14.68], [0.836, 1.314, 14.765], [-1.682, 0.854, 14.49], [-3.079, 4.08, 14.806], [0.089, 3.431, 15.654], [-1.94, 2.52, 16.508], [2.35, 4.032, 15.749], [-4.648, 3.006, 16.377], [-1.084, -0.001, 16.734], [-2.879, 5.266, 16.899], [-0.07, 4.775, 17.702], [0.858, 2.064, 17.613], [-0.432, 0.109, 19.364], [1.528, 2.134, 20.331], [-1.334, 2.714, 19.487], [-4.044, 3.396, 18.867], [-3.363, 0.645, 18.418], [0.755, 4.852, 20.348], [-2.162, 5.418, 19.631], [-2.621, 0.588, 21.272], [-0.751, 2.56, 22.281], [-3.351, 3.256, 21.623], [-5.815, 3.706, 22.044], [-5.334, 1.017, 22.886], [-1.472, 5.353, 22.303], [2.302, 2.182, 22.958]]}, "structure_relaxed_in_r2scan": {"lattice_angstrom": [[6.256, 3.612, 0.0], [-6.256, 3.612, 0.0], [-0.741, -1.296, 40.484]], "species": ["Ti", "Ti", "Ti", "Ti", "Ti", "Ti", "Ti", "S", "Ti", "Ti", "Ti", "Ti", "Ti", "S", "S", "S", "S", "Ti", "Cd", "Cd", "Cd", "S", "S", "S", "Cd", "Cd", "Cd", "S", "S", "S", "Cd", "Cd", "Cd", "S", "S", "S", "Cd", "Cd", "Cd", "S", "S", "S", "Cd", "Cd", "Cd", "S", "S", "S", "Cd", "Cd", "Cd", "S", "S", "S", "Cd", "Cd", "Cd", "S", "S", "Ti", "Ti", "Ti", "Ti", "Ti", "S", "S", "S", "Ti", "Ti", "Ti", "Ti", "Ti", "Ti", "Ti", "Ti", "Ti", "Ti", "Ti", "Ti", "Ti", "Ti", "Ti", "Ti", "Ti", "Ti", "Ti", "Ti", "Ti"], "cartesian_positions_angstrom": [[-4.031, 4.919, -15.465], [-0.392, 1.617, -16.359], [3.471, 6.179, -16.231], [-1.492, 5.084, -15.857], [1.34, 3.844, -15.604], [0.624, 6.507, -15.144], [4.043, 4.009, -14.786], [-0.212, 4.449, -13.906], [0.127, 2.034, -13.524], [2.927, 2.45, -12.903], [1.83, 4.969, -12.801], [-2.338, 3.38, -13.577], [5.705, 2.778, -12.443], [-4.647, 3.846, -13.16], [4.244, 4.75, -12.459], [1.338, 3.096, -11.22], [-2.07, 4.656, -11.362], [0.009, 4.776, -10.393], [0.086, 0.303, -9.753], [2.305, 3.499, -8.679], [-2.232, 3.589, -8.759], [0.075, 4.78, -8.045], [-1.932, 1.194, -8.103], [1.953, 1.131, -8.023], [-4.17, 4.816, -5.5], [-2.085, 1.204, -5.5], [0.0, 4.816, -5.5], [-2.085, 3.612, -4.666], [0.0, 0.0, -4.666], [2.085, 3.612, -4.666], [-2.085, 3.612, -2.112], [0.0, 0.0, -2.112], [2.085, 3.612, -2.112], [-4.17, 4.816, -1.277], [-2.085, 1.204, -1.277], [0.0, 4.816, -1.277], [-4.17, 4.816, 1.277], [-2.085, 1.204, 1.277], [0.0, 4.816, 1.277], [-2.085, 3.612, 2.112], [0.0, 0.0, 2.112], [2.085, 3.612, 2.112], [-2.085, 3.612, 4.666], [0.0, 0.0, 4.666], [2.085, 3.612, 4.666], [-4.17, 4.816, 5.5], [-2.085, 1.204, 5.5], [0.0, 4.816, 5.5], [4.246, 4.801, 8.039], [2.054, 1.17, 8.055], [0.024, 4.897, 8.062], [-2.061, 3.619, 8.803], [2.11, 3.62, 8.774], [0.024, 7.237, 9.028], [-2.497, 3.158, 11.242], [2.416, 4.178, 11.207], [0.878, 6.798, 11.51], [-1.093, 5.366, 12.453], [0.938, 2.098, 12.468], [-0.911, 3.18, 13.576], [3.119, 2.646, 13.491], [2.658, 5.65, 13.648], [-0.755, 5.605, 14.932], [0.818, 1.36, 14.827], [-1.652, 0.89, 14.553], [-3.073, 4.126, 14.782], [0.128, 3.487, 15.743], [-1.963, 2.585, 16.499], [2.42, 3.969, 15.813], [-4.716, 2.937, 16.308], [-1.058, 0.078, 16.872], [-2.933, 5.228, 16.998], [-0.109, 4.789, 17.815], [0.836, 2.041, 17.645], [-0.388, 0.066, 19.482], [1.493, 2.123, 20.35], [-1.392, 2.642, 19.488], [-4.061, 3.308, 18.847], [-3.332, 0.609, 18.495], [0.671, 4.791, 20.416], [-2.207, 5.305, 19.738], [-2.626, 0.594, 21.304], [-0.777, 2.666, 22.271], [-3.427, 3.21, 21.625], [-5.801, 3.829, 22.16], [-5.325, 1.123, 22.866], [-1.518, 5.373, 22.374], [2.255, 2.285, 22.964]]}}], "notes_on_the_results": {"notes": ["in cell 1 the two interfaces together are rich in the semiconductor's anions, as the search could choose among a face's endings and add atoms; a real contact with fewer to draw on could have another barrier", "at electron barriers under 0.18 eV the Fermi level is inside r²SCAN's own conduction band, whose electrons may hold the barrier up", "in its cell the two crystals have mixed, so the interface isn't abrupt: the barrier there is that of the mixed layer found, and not of the contact's own crystal and face, and the interface energy includes the heat of that reaction, as far as this thin cell and short search let it go", "the search could add or remove atoms at the chemical potentials given, as if from a reservoir, and the interface energy includes what that gained; had the two crystals been their only source, with pure elements left over, the same cells would give −1.76 J/m², or less if those elements reacted in turn", "in cell 1 the thin contact has sheared, changed its structure or lost its order, as most atoms in its middle have left its crystal's sites, and the interface energy includes what that gained", "the calculated gap is 0.2 to 0.4 eV narrower than the measured one"]}, "run_times": ["structure search with the learned potential PET-MAD, 3 runs (88 to 181 atoms): 704 to 1,069 s each on 16 vCPUs (AMD EPYC).", "r²SCAN relaxation in our DFT code (88 atoms): 142 s on 16 vCPUs (AMD EPYC).", "r²SCAN single point in our DFT code (88 atoms): 273 s on 16 vCPUs (AMD EPYC)."]}